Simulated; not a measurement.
{"title": "CH₂F₂ breaking its C–F bond, on bare Ge(111), with adatoms and rest atoms (2×2)", "sort": "an etchant's dissociation", "process": "chemical etching, by neutral molecules or atoms in a vacuum, with no ions, light or solvent", "equation": "the surface + CH₂F₂(g) → CH₂F (on 1 Ge) + F (on 1 Ge)", "notation": "A star marks an atom that is bound to the rest of the solid, a dot a dangling bond, and (g) one molecule or atom in the gas.", "surface": "bare Ge(111), with adatoms and rest atoms (2×2).", "molecules": ["CH₂F₂, difluoromethane"], "series": [{"series": "A molecule breaks one of its bonds on a bare surface (the surface: bare Ge(111), with adatoms and rest atoms (2×2))", "what_changes": "the etchant", "here": "CH₂F₂"}, {"series": "A molecule breaks one of its bonds on a bare surface (the etchant: CH₂F₂)", "what_changes": "the surface and its site", "here": "bare Ge(111), with adatoms and rest atoms (2×2)"}], "method": {"slab": "The slab was cut from the bulk crystal, with 3 bilayers, adatoms on T4 sites and an H-capped back. The lowest bilayer and its H are held. For this record DFT relaxed all but the 36 held atoms of the slab's 87 (Ge₇₅H₁₂), in a periodic cell of 13.86 by 13.86 Å at 120° (1.66 nm²) that is 27.5 Å high. The cell's sides and the held atoms' places were set beforehand, with our DFT code, another plane-wave PAW code.", "dft": "Plane-wave PAW DFT in VASP 6.6.1, with a cutoff of 500 eV, a 2×2 mesh of k-points shifted from Γ by 0.5 and 0.5 of a step, Gaussian smearing of 0.01 eV and a dipole correction. Each gas is one molecule in a box, at the same cutoff. The PAW datasets are VASP's C_GW_new, F_GW_new, Ge_GW, Ge_d and H_GW, whose projectors are applied in real space on slabs. Of an element's two, the one with the d shell as valence is for its atoms in the bonds that the search named, those that leave, those bound to N, O or F before the step, and a gas's. Structures were converged on r²SCAN+rVV10's own forces, to 0.045 eV/Å unless a doubt says otherwise, by our optimiser, in which a learned potential only chooses the next point. Each energy is then a single point from a fresh start, with its total moment held at a whole number. Where a closed shell on a slab had orbitals that polarise easily, or a narrow gap, a start with opposed moments was tried too, and a triplet if that won, if the gap was narrow or, in r²SCAN+rVV10, if one atom had filled and empty levels close together. A molecule with a small gap was tried at other total moments. Other methods began from r²SCAN+rVV10's moments, and on a slab kept an open shell's total. The lowest state is given, and that search can miss a lower one. The values in HSE06-D3(BJ), rev-vdW-DF2 and RPBE are such single points on r²SCAN+rVV10's structures, and not those methods' own minima or saddles. RPBE has no dispersion term, so can put a state that dispersion binds, as it does a large adsorbed molecule, far too high. Short launches in RPBE start each run, seed its spins, and print the charges of r²SCAN+rVV10's orbitals, which they then hold still. Their energies and forces, of which VASP can warn, aren't used. HSE06's exact exchange is on VASP's coarser grid (PRECFOCK = Fast), which by an estimate puts about 1% of such cases off by 0.02 to 0.05 eV, or over 10% of a small value.", "search": "Paths were searched with the potential PET-MAD (PET-MAD-S 1.6, learned from r²SCAN without spin), with D3(BJ) added. From 4 choices of reacting atoms it relaxed 112 poses with the bonds half made, tried to climb from 16 of them to saddles, and drove the bonds from 10 other starts, and found 23 paths, repeats included. The choices were of these sorts: with only F drawn to Ge; with F drawn to Ge and C to Ge. 7 of the lowest paths were then tried in DFT. The record gives one that runs downhill from the gas if there is one, and otherwise the lowest, preferring those without side reactions. Each saddle has a negative curvature in DFT, and was followed down on both sides. A lower path, or another reaction altogether, may exist. Any barrier between the gas and the path's start wasn't searched for in DFT. Beside those counts, a second search from 40 new starts, with another learned potential, offered DFT two further paths. The lowest product was sought from poses of the whole gas, and then by 197 relaxations in another learned potential, with the fragments set down at random sites or as in like cases' products. DFT relaxed 4 of the forms that those searches gave. The times that are listed leave out those searches' runs on the potentials.", "zero_point_terms": "They are harmonic, from the vibrations of 14 atoms at and around the reacting bonds, with all the others held. DFT's are from central differences of 0.03 Å, which soften the turning of an X–H, so that a free H₂'s or HF's reads up to about 200i cm⁻¹. "}, "known_errors": ["This sort of step hasn't been checked against measurements. Where 17 saddles from the same search were set against experiments, mostly for small molecules on silicon and metals, r²SCAN+rVV10's energy from the gas was off by 0.38 eV on average (70% of their mean size), and too low in 16. These checks, and any counts of repeated searches, are from calculations in our DFT code, another code. The quickest 26 of 28 steps that were searched afresh in both codes had the same sort of outcome, though in one a search found only a part of the path. Their r²SCAN+rVV10 barriers and other energies differed by a mean 0.018 eV (under 2%), and by at most 0.05 eV but for two reaction energies (0.13 and 0.28 eV), whose searches probably found different products. The other 2 weren't compared.", "In a random 44 steps with a whole barrier, a harder search from another seed moved that by a mean 0.04 eV (3%), and lowered no highest saddle by over 0.05 eV, but in two it found only a barrier 0.3 or 0.5 eV (5 or 48%) higher. Of eight with a partial or stray path, it lowered one by 1.05 eV (75% of those barriers' mean). Of 11 with no barrier, it gave a saddle in one. ", "Energies are electronic ones, extrapolated to no smearing, with no zero-point, thermal or entropy terms and no spin–orbit coupling. They hold for this slab and coverage, and the slab's size wasn't varied for this case.", "The usual search tries only some starts, at nearby pairs of sites, so for a dissociation it can miss a much easier route, such as an attack from another side or by a farther atom."], "doubts": ["Some of these results are doubtful; see the notes after them."], "reacting_bonds": {"mechanism_searched": "One C–F bond parts. The halves were drawn towards open atoms of the surface, but are free to end anywhere, or to part further.", "site_and_mechanism": "with F drawn to Ge and C to Ge", "bonds_to_break": ["F91–C88"], "pairs_that_the_search_drew_together": ["Ge73–F91", "Ge63–C88"]}, "outcome": "One saddle was found on the path.", "values": [{"quantity": "barrier", "definition": "The energy of the saddle less that of the adsorbed complex. The path itself starts 0.05 eV above the latter, and no barrier between those two was calculated.", "eV": {"r²SCAN+rVV10": 1.18, "HSE06-D3(BJ)": 1.41, "rev-vdW-DF2": 1.19, "RPBE": 1.34}, "agreement": "The slab's 3 methods with dispersion span 0.23 eV, or 19% of r²SCAN+rVV10's value.", "zero_point_term_to_add_eV": {"r²SCAN+rVV10": -0.04}}, {"quantity": "saddle's energy from the gas", "definition": "The energy of the saddle less that of the reactants apart. It's negative where the saddle lies below the gas's level.", "eV": {"r²SCAN+rVV10": 0.97, "HSE06-D3(BJ)": 1.18, "rev-vdW-DF2": 0.99, "RPBE": 1.43}, "agreement": "The slab's 3 methods with dispersion agree on the sign, and span 0.21 eV, or 22% of r²SCAN+rVV10's value. RPBE, without dispersion, has the same sign as r²SCAN+rVV10.", "zero_point_term_to_add_eV": {"r²SCAN+rVV10": -0.04}}, {"quantity": "reverse barrier", "definition": "The energy of the saddle less that of the path's end.", "eV": {"r²SCAN+rVV10": 2.48, "HSE06-D3(BJ)": 2.64, "rev-vdW-DF2": 2.2, "RPBE": 2.33}, "agreement": "The slab's 3 methods with dispersion span 0.44 eV, or 18% of r²SCAN+rVV10's value.", "zero_point_term_to_add_eV": {"r²SCAN+rVV10": -0.02}}, {"quantity": "largest rise", "definition": "Each method's own largest rise from one state to a later one, between the reactants and the products, among the states that it calculated. In r²SCAN+rVV10 it's from the adsorbed complex to the saddle.", "eV": {"r²SCAN+rVV10": 1.18, "HSE06-D3(BJ)": 1.41, "rev-vdW-DF2": 1.19, "RPBE": 1.43}, "agreement": "The slab's 3 methods with dispersion span 0.23 eV, or 19% of r²SCAN+rVV10's value.", "zero_point_term_to_add_eV": {"r²SCAN+rVV10": -0.04}}, {"quantity": "adsorption energy", "definition": "The energy of the adsorbed complex less that of the reactants apart. It's negative where the gas binds, before it reacts. Only places near the reacting sites were searched.", "eV": {"r²SCAN+rVV10": -0.21, "HSE06-D3(BJ)": -0.23, "rev-vdW-DF2": -0.2, "RPBE": 0.09}, "agreement": "The slab's 3 methods with dispersion agree on the sign, and span 0.03 eV, or 14% of r²SCAN+rVV10's value. RPBE, without dispersion, has the opposite sign to r²SCAN+rVV10.", "zero_point_term_to_add_eV": {"r²SCAN+rVV10": 0.01}}, {"quantity": "reaction energy", "definition": "The energy of the path's end less that of the reactants apart. It's negative where the step releases energy. The product is the minimum in which this path ends, and may not be the lowest.", "eV": {"r²SCAN+rVV10": -1.5, "HSE06-D3(BJ)": -1.46, "rev-vdW-DF2": -1.21, "RPBE": -0.9}, "agreement": "The slab's 3 methods with dispersion agree on the sign, and span 0.29 eV, or 19% of r²SCAN+rVV10's value. RPBE, without dispersion, has the same sign as r²SCAN+rVV10.", "zero_point_term_to_add_eV": {"r²SCAN+rVV10": -0.02}}], "rate_constants": {"about": "log₁₀ of rates in s⁻¹ over one saddle at one site, by harmonic transition-state theory. Each takes its method's energies, and r²SCAN+rVV10's quantum vibrations of the atoms that the zero-point terms cover, with those under 50 cm⁻¹ raised to that. The spread is that of the methods with dispersion. It isn't the whole error, since tunnelling, other paths, anharmonic motion and the other atoms' entropy are left out. None is given where a barrier is too low for the theory, or from a molecule that the method binds by under 3kT. They haven't been checked against measurements, and aren't rates of growth or etching.", "tables": [{"of": "From the gas over the saddle. It's for a free site and an ideal gas at 1 Torr, and holds while adsorbed molecules mostly desorb again. None is given where they would mostly fill the site.", "rates": [{"celsius": 25, "log10_per_second": {"r²SCAN+rVV10": -15.0, "HSE06-D3(BJ)": -18.4, "rev-vdW-DF2": -15.3, "RPBE": -22.7}, "spread_in_decades": 3.4}, {"celsius": 250, "log10_per_second": {"r²SCAN+rVV10": -7.8, "HSE06-D3(BJ)": -9.8, "rev-vdW-DF2": -8.0, "RPBE": -12.2}, "spread_in_decades": 2.0}, {"celsius": 600, "log10_per_second": {"r²SCAN+rVV10": -3.7, "HSE06-D3(BJ)": -4.9, "rev-vdW-DF2": -3.8, "RPBE": -6.4}, "spread_in_decades": 1.2}]}, {"of": "From the adsorbed complex over the saddle. The molecule can desorb instead, so this doesn't rank gases by how readily they react.", "rates": [{"celsius": 25, "log10_per_second": {"r²SCAN+rVV10": -8.1, "HSE06-D3(BJ)": -12.0, "rev-vdW-DF2": -8.3, "RPBE": null}, "spread_in_decades": 3.9}, {"celsius": 250, "log10_per_second": {"r²SCAN+rVV10": 0.1, "HSE06-D3(BJ)": -2.1, "rev-vdW-DF2": 0.1, "RPBE": null}, "spread_in_decades": 2.2}, {"celsius": 600, "log10_per_second": {"r²SCAN+rVV10": null, "HSE06-D3(BJ)": 3.2, "rev-vdW-DF2": null, "RPBE": null}}]}, {"of": "Backwards from the path's end over the saddle.", "rates": [{"celsius": 25, "log10_per_second": {"r²SCAN+rVV10": -29.1, "HSE06-D3(BJ)": -31.8, "rev-vdW-DF2": -24.4, "RPBE": -26.5}, "spread_in_decades": 7.4}, {"celsius": 250, "log10_per_second": {"r²SCAN+rVV10": -11.0, "HSE06-D3(BJ)": -12.6, "rev-vdW-DF2": -8.4, "RPBE": -9.6}, "spread_in_decades": 4.2}, {"celsius": 600, "log10_per_second": {"r²SCAN+rVV10": -1.4, "HSE06-D3(BJ)": -2.4, "rev-vdW-DF2": 0.2, "RPBE": -0.6}, "spread_in_decades": 2.6}]}]}, "notes": ["A separate search over sites and conformers found no product of this equation alone that lies more than 0.05 eV below this path's."], "states": {"about": "All of these are r²SCAN+rVV10's, unless a key names another method. An atom's number is its place in the cell, and a bonded neighbour is any atom within about 1.3 times the sum of the covalent radii, which at a saddle can be a mere contact. Energies count from the surface before the step, with any arriving gas far away. An imaginary wavenumber is from DFT's curvature along a direction that the optimiser's model gave, so its size is roughly a lower limit. Stiff vibrations are the harmonic ones above 1300 cm⁻¹, of the atoms around the reacting bonds alone. A slab's gap and edges are those of the whole thin slab at its k-points, surface states and underside included, so they aren't the material's own. Those points omit Γ, so they can overstate even the slab's gap, and serve only to compare states. Where a molecule has no bound empty level, its LUMO is a state of its box. The dipole is the whole cell's, and is positive where its positive end is on top. Bader's charges are left out where their basins were doubtful, and on a slab with covalent bonds between like atoms, where their signs can mislead. Hirshfeld's are on another scale, and are usually several times smaller. ", "in_order": [{"state": "the surface before the step", "is": "a minimum", "bonded_neighbours_Å": {"Ge63": "Ge59 2.48, Ge51 2.48, Ge50 2.48", "Ge73": "Ge49 2.59, Ge61 2.63, Ge71 2.63, Ge62 2.64"}, "hirshfeld_charges_e": {"Ge63": -0.06, "Ge73": 0.07}, "gap_eV": {"r²SCAN+rVV10": 0.59, "HSE06-D3(BJ)": 0.86}, "band_edges_from_the_vacuum_eV": {"r²SCAN+rVV10": {"highest_filled": -4.79, "lowest_empty": -4.2}, "HSE06-D3(BJ)": {"highest_filled": -4.87, "lowest_empty": -4.01}}, "dipole_e_Å": -0.23}, {"state": "the arriving gas", "is": "a molecule of CH₂F₂", "lengths_Å": {"F91–C88": 1.36}, "stiff_vibrations_per_cm": [1437, 1518, 3028, 3103], "bonded_neighbours_Å": {"C88": "H89 1.09, H90 1.09, F91 1.36, F92 1.36", "F91": "C88 1.36"}, "hirshfeld_charges_e": {"C88": 0.13, "F91": -0.12}, "homo_lumo_gap_eV": {"r²SCAN+rVV10": 8.4, "HSE06-D3(BJ)": 9.16}}, {"state": "the adsorbed complex", "is": "a minimum off the path, the lowest that was found with the gas whole, which may lie at another site", "energy_eV": -0.21, "lengths_Å": {"F91–C88": 1.36, "H90–Ge69": 3.12, "C88–Ge66": 3.8}, "stiff_vibrations_per_cm": [1429, 1500, 2988, 3069], "bonded_neighbours_Å": {"Ge66": "Ge54 2.49, Ge50 2.50, Ge57 2.51, Ge74 2.63", "Ge69": "Ge56 2.49, Ge53 2.50, Ge57 2.50, Ge75 2.64", "C88": "H89 1.10, H90 1.10, F91 1.36, F92 1.36", "H90": "C88 1.10", "F91": "C88 1.36"}, "hirshfeld_charges_e": {"Ge66": -0.01, "Ge69": -0.01, "C88": 0.12, "H90": 0.02, "F91": -0.12}, "gap_eV": {"r²SCAN+rVV10": 0.59, "HSE06-D3(BJ)": 0.86}, "dipole_e_Å": -0.51}, {"state": "the path's start", "is": "a minimum", "energy_eV": -0.16, "lengths_Å": {"F91–C88": 1.37, "Ge73–F91": 3.12, "Ge63–C88": 3.87}}, {"state": "the saddle", "is": "a saddle", "energy_eV": 0.97, "lengths_Å": {"F91–C88": 1.87, "Ge73–F91": 2.02, "Ge63–C88": 2.83}, "imaginary_wavenumber_per_cm": 484, "stiff_vibrations_per_cm": [1466, 3123, 3308], "bonded_neighbours_Å": {"Ge63": "Ge51 2.45, Ge59 2.47, Ge50 2.47", "Ge73": "F91 2.02, Ge62 2.62, Ge71 2.62, Ge49 2.75, Ge61 2.81", "C88": "H90 1.08, H89 1.08, F92 1.30", "F91": "Ge73 2.02"}, "hirshfeld_charges_e": {"Ge63": -0.06, "Ge73": 0.14, "C88": 0.13, "F91": -0.21}, "gap_eV": {"r²SCAN+rVV10": 0.56, "HSE06-D3(BJ)": 0.83}, "dipole_e_Å": -0.24}, {"state": "the path's end", "is": "a minimum", "energy_eV": -1.5, "lengths_Å": {"F91–C88": 4.73, "Ge73–F91": 1.77, "Ge63–C88": 1.99}, "stiff_vibrations_per_cm": [1444, 3010, 3079], "bonded_neighbours_Å": {"Ge63": "C88 1.99, Ge59 2.43, Ge51 2.43, Ge50 2.43", "Ge73": "F91 1.77, Ge62 2.63, Ge71 2.63, Ge61 2.64, Ge49 2.84", "C88": "H89 1.10, H90 1.10, F92 1.40, Ge63 1.99", "F91": "Ge73 1.77"}, "hirshfeld_charges_e": {"Ge63": 0.07, "Ge73": 0.21, "C88": -0.04, "F91": -0.27}, "gap_eV": {"r²SCAN+rVV10": 0.53, "HSE06-D3(BJ)": 0.8}, "dipole_e_Å": -0.5}]}, "structures": {"about": "Positions in Å of the reacting groups and the atoms that hold them, with the vacuum along +z. The minima and saddles are r²SCAN+rVV10's. The slab is periodic in its plane, so two bonded atoms may be printed a cell apart.", "the path's start": "Ge49 2.32 0.03 13.63; Ge50 2.15 4.02 14.24; Ge51 -1.07 5.88 14.24; Ge59 -1.07 2.15 14.24; Ge61 3.42 -1.90 14.78; Ge62 3.42 1.93 14.81; Ge63 0.00 4.02 15.48; Ge71 0.11 0.02 14.80; Ge73 2.31 0.01 16.23; C88 1.07 2.58 18.91; H89 0.07 2.43 18.49; H90 1.69 3.27 18.33; F91 1.71 1.37 18.97; F92 0.95 3.05 20.18", "the saddle": "Ge49 2.32 0.02 13.64; Ge50 2.19 4.00 14.21; Ge51 -1.10 5.93 14.24; Ge59 -1.08 2.11 14.21; Ge61 3.41 -1.89 14.76; Ge62 3.39 1.89 14.84; Ge63 -0.01 4.03 15.34; Ge71 0.16 0.02 14.84; Ge73 2.27 0.10 16.39; C88 0.85 2.56 17.61; H89 0.07 1.98 17.13; H90 1.74 2.94 17.12; F91 1.75 1.00 18.12; F92 0.56 3.09 18.75", "the path's end": "Ge49 2.31 0.01 13.60; Ge50 2.33 3.98 14.20; Ge51 -1.15 6.01 14.20; Ge59 -1.14 1.99 14.20; Ge61 3.37 -1.83 14.87; Ge62 3.40 1.82 14.88; Ge63 0.01 4.00 14.93; Ge71 0.20 -0.02 14.89; Ge73 2.32 0.01 16.45; C88 -0.03 4.00 16.92; H89 0.40 3.07 17.32; H90 0.52 4.86 17.32; F91 2.29 0.09 18.21; F92 -1.36 4.09 17.35"}, "notes_on_the_results": {"doubts": ["The (2×2) pattern is a model of the real face's larger c(2×8) reconstruction."]}, "run_times": ["search for the step's paths with the learned potential PET-MAD and D3(BJ) (92 atoms): 748 s on 16 vCPUs (Intel Xeon).", "starts for a second search with the learned potential PET-MAD and D3(BJ) (92 atoms): 219 s on 8 vCPUs (AMD EPYC).", "searches for saddles and their ends with a learned potential, and not DFT (92 atoms): 173 s on one shared H100.", "single points on a second search's paths with the learned potential PET-MAD and D3(BJ) (92 atoms): 63 s on 4 vCPUs (Intel Xeon).", "r²SCAN+rVV10 relaxation in VASP, with the learned potential PET-MAD choosing the steps, 8 runs (87 to 92 atoms): 611 to 1,860 s each on 32 vCPUs (AMD EPYC, Intel Xeon).", "r²SCAN+rVV10 single point in VASP, after a rough start in RPBE, 11 runs (87 to 92 atoms): 1,708 to 3,937 s each on 32 vCPUs (AMD EPYC, Intel Xeon).", "r²SCAN+rVV10 relaxation of a molecule in VASP, with the learned potential PET-MAD choosing the steps (5 atoms): 182 s on 8 vCPUs (AMD EPYC).", "r²SCAN+rVV10 single point of a molecule in VASP, after a rough start in RPBE (5 atoms): 83 s on 8 vCPUs (Intel Xeon).", "r²SCAN+rVV10 search for saddles and their ends in VASP, with the learned potential PET-MAD choosing the steps (92 atoms): 42,158 s on 32 vCPUs (Intel Xeon).", "rev-vdW-DF2 single point of a molecule in VASP, after a rough start in RPBE (5 atoms): 37 s on 8 vCPUs (AMD EPYC).", "RPBE single point of a molecule in VASP, after a rough start in RPBE (5 atoms): 20 s on 8 vCPUs (AMD EPYC).", "HSE06-D3(BJ) single point of a molecule in VASP, after a rough start in RPBE (5 atoms): 31 s on 8 vCPUs (AMD EPYC).", "a single point in VASP, with no result as it ran out of memory: 512 s on 16 vCPUs (Intel Xeon).", "rev-vdW-DF2 single point in VASP, after a rough start in RPBE, 4 runs (87 to 92 atoms): 577 to 964 s each on 32 vCPUs (AMD EPYC, Intel Xeon).", "RPBE single point in VASP, after a rough start in RPBE (87 atoms): 600 s on 16 vCPUs (AMD EPYC).", "HSE06-D3(BJ) single point in VASP, after a rough start in RPBE, 4 runs (87 to 92 atoms): 1,058 to 6,843 s each on 32 vCPUs (AMD EPYC, Intel Xeon).", "RPBE single point in VASP, after a rough start in RPBE, 3 runs (92 atoms): 553 to 676 s each on 32 vCPUs (AMD EPYC).", "r²SCAN+rVV10 force constants by finite differences in VASP, 4 runs (87 to 92 atoms): 9,208 to 19,050 s each on 32 vCPUs (AMD EPYC, Intel Xeon).", "r²SCAN+rVV10 force constants by finite differences in VASP (5 atoms): 788 s on 8 vCPUs (AMD EPYC)."]}